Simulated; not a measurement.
{"reaction": "[Fe(NH₃)₂(H₂O)₄]³⁺ + e⁻ ⇌ [Fe(NH₃)₂(H₂O)₄]²⁺", "what": "Reduction of Fe(III) with 2 × ammonia, at a net charge of +3, to Fe(II), with no proton", "ligand": {"name": "ammonia", "as_a_neutral_molecule": "NH₃", "SMILES_without_its_movable_protons,_and_with_its_donors_numbered": "[NH3:1]"}, "about": "An equilibrium in water at 25 °C and infinite dilution, of the sort that decides what wet etches, cleans and polishes dissolve and keep in solution. A complex here has one central atom, and is given in its lowest form found, with whatever number of bound waters that has. Ions and ligands are crossed to fill series, so many of these species would really precipitate, polymerise or react further, or form too slowly to be seen, and none of that is considered.", "series": ["Reduction of M(III) with 2 × ammonia, at a net charge of +3, to M(II), with no proton", "Reduction of Fe(III) with 2 × L, at a net charge of +3, to Fe(II), with no proton", "Reduction of Fe(III) with n × ammonia, at a net charge of +3, to Fe(II), with no proton", "Reduction of Fe(III) with 2 × ammonia, at a net charge of q, to Fe(II), with no proton"], "method": {"solvent": "There are two models of the water, both inside a continuum. The fuller one gives each solute 12 explicit outer waters, beyond any that are bound to its centre. The other has no outer waters. The continuum has no hydrogen bonds, and hydrates small or highly charged ions too weakly, so without outer waters a reaction that neutralises charge is often too favourable by many powers of ten.", "structures": "The learned potential OrbMol-v2, with a cheap continuum and corrections from DFT, searched the number of bound waters, the donors, the protons' places, the shape and the conformation. The lowest forms were then relaxed in B3LYP-D4 by PySCF, in C-PCM water with SMD's radii, with def2-SVP on H to F, def2-TZVP on heavier atoms (less the main groups' f functions), and diffuse functions on N, chalcogens and halogens. They were ranked by their free energy in ωB97M-V, the main method, less 8 kJ/mol for each bound water, which is our estimate of its gain from outer waters. The lowest was given outer waters, as were any close second and any likely form with one or two more bound waters, which may last only among outer ones. The lowest of those was then taken, by that method and the potential's vibrations, or by DFT's own where those were in doubt. It's used in every method. The model with no outer waters uses the form from which that cluster was begun, which needn't be its own lowest. Except under its clusters, a species is described below as it is with no outer waters.", "outer_waters": "The learned potential searched about 250 arrangements of the outer waters on that form, and B3LYP-D4 relaxed the whole of the likeliest cluster in which the solute keeps its protons and ligands. Its vibrations are from one-sided differences of DFT's forces, less the potential's estimate of their anharmonic error. A solute X has the chemical potential of X(H₂O)₁₂, less that of (H₂O)₁₂ at a twelfth of the liquid's concentration. One minimum so stands for the liquid's many arrangements. Bound waters may come off as it relaxes, which leaves more than 12 outer ones, and those further ones are subtracted at water's own chemical potential. The solute's conformation isn't searched again among the waters, so it may keep an inner hydrogen bond that they would really open. A free ligand, or an ion with only water's ligands, usually has the mean of two or three independent searches. Any CCSD(T) value with outer waters is ωB97M-V's, plus what CCSD(T) changes in the reaction without them, in which each proton is for this counted as H₃O⁺ less H₂O. There is none if a species has another form among the waters.", "free_energies": "All methods share the terms for nuclear motion: a rigid rotor with B3LYP-D4's unscaled harmonic vibrations, from differences of its forces, with Grimme's free-rotor entropy for modes under about 100 cm⁻¹. Small imaginary wavenumbers, which waters' nearly free turns often give, count as real. The terms include the spin's multiplicity and the symmetry number, which for a complex and its clusters is that of its donors on the nearest ideal polyhedron, halved if it's chiral and its ligand isn't. A linear complex has the whole molecule's, if that is larger. Other forms, conformers and orbital degeneracy aren't counted. Solutes are at 1 mol/L, and water is the pure liquid.", "stand_ins": "So it searched again, with a closed-shell element standing in for the centre, for the forms of [Fe(NH₃)₂(H₂O)₄]³⁺. DFT relaxed both results with the real element, and the second was taken if it was clearly lower or a new form.", "energies": "Final energies are single points by PySCF, in the def2-TZVPD basis with density fitting, in SMD's continuum of water at 25 °C, with SMD18's radii for Br and I and at least 2 Å for each metal. Elements past Kr have def2's scalar-relativistic core potentials, and there is no other relativity, no spin–orbit coupling and no counterpoise correction. The second continuum is C-PCM, with 1.2 times the van der Waals radii (1.32 Å for H, and at least 2.4 Å for metals) and no surface tensions. The values in a vacuum are on the same structures. There most ions with two or more negative charges don't bind their last electrons, which only the basis holds in. Open shells are unrestricted. Several fillings of the centre's open shell were tried where its levels lie close.", "water": "With outer waters, a water molecule's chemical potential is the step from (H₂O)₁₂ to (H₂O)₁₃, by the means of about 16 searches of each. Without them, it's that of one molecule in the continuum, at 55.34 mol/L.", "protons": "With outer waters, the proton's chemical potential is calculated, as the step from (H₂O)₁₂ to H⁺(H₂O)₁₂. Without them it isn't calculated: its hydration free energy is −1112.5 kJ/mol, which Tissandier and colleagues derived from measurements (as given by Kelly, Cramer and Truhlar, J. Phys. Chem. B 111, 408).", "electrons": "The electron is at the standard hydrogen electrode, with H₂ gas at 1 bar calculated in the same method.", "properties": "Charges, spins and Wiberg's bond orders are of ωB97M-V's orbitals in SMD, in intrinsic atomic orbitals that are built on the free atoms' Hartree–Fock orbitals. The frontier levels are that calculation's too, where the lowest empty one is often a diffuse state, and the dipole is about the centre of mass.", "tests": "Of 464 species that were searched again with twice the starts, 13 came out over 14 kJ/mol lower with outer waters, which is 2.5 powers of ten in a constant, and 13 as much higher. The largest fall was 25 kJ/mol. Of 925 searches of outer waters on ions that had several, 1 ended over 25 kJ/mol above their middle one, or the lower of two. Such a stray is left out, but wouldn't be noticed in a complex with a ligand, which nearly always has only one. In 189 reactions with no outer waters, ωB97M-V/def2-QZVPPD was 2.9 kJ/mol from the main method on average (4.2% of their free energies' mean size). In 189 reactions with no outer waters, ωB97M-V by Psi4 was 0.9 kJ/mol from the main method on average (1.3% of their free energies' mean size).", "runs": "The runs below include those on rival forms, whose warnings needn't apply to the forms that are used."}, "results": [{"model": "with 12 outer waters", "equation": "[Fe(NH₃)₂(H₂O)₄]³⁺ + e⁻ ⇌ [Fe(NH₃)₂(H₂O)₄]²⁺", "known_error": "Against 76 potentials that were measured, or follow from measured constants, ωB97M-V's values with 12 outer waters were 0.20 V off on average (34% of their mean size), with a mean error of +0.12. The other methods' average misses were: PBE0-D3(BJ) 0.19, r²SCAN-D4 0.31, CCSD(T) 0.08 (on 12). Between like-charged cases that differ only in the ion or the ligand, the 104 changes were off by 35% of their measured mean size, and 96% of the 83 of 0.2 V or more had the right sign. Within one oxidation state, the 46 changes were off by 14% of their measured mean size, and 100% of the 35 of 0.2 V or more had the right sign. The check of ωB97M-V, whose marks were 0.3 V, 50% and 85%, was passed. For the 11 with this case's charges, the mean error was +0.10, with a standard deviation of 0.11. For the 5 with this ion, the mean error was +0.23, with a standard deviation of 0.18. For the 5 with this ligand, the mean error was +0.09, with a standard deviation of 0.03.", "scatter": "Independent searches of one solute's outer waters scatter by about 6 kJ/mol, which here is a standard deviation of about 0.08 in the value.", "standard potential against the hydrogen electrode, in V": {"ωB97M-V": 0.93, "PBE0-D3(BJ)": 0.78, "r²SCAN-D4": 0.25}, "agreement": "The 3 methods agree in sign, and span 0.68, or 73% of ωB97M-V's value. They share the structures and the model of the water, whose errors aren't in that spread."}, {"model": "with no outer waters", "equation": "[Fe(NH₃)₂(H₂O)₄]³⁺ + e⁻ ⇌ [Fe(NH₃)₂(H₂O)₄]²⁺", "known_error": "Against 76 potentials that were measured, or follow from measured constants, ωB97M-V's values with no outer waters were 0.47 V off on average (83% of their mean size), with a mean error of +0.43. The other methods' average misses were: PBE0-D3(BJ) 0.36, r²SCAN-D4 0.27, LC-ωPBE-D3(BJ) 0.44, CCSD(T) 0.29 (on 12). Between like-charged cases that differ only in the ion or the ligand, the 104 changes were off by 29% of their measured mean size, and 99% of the 83 of 0.2 V or more had the right sign. Within one oxidation state, the 46 changes were off by 18% of their measured mean size, and 100% of the 35 of 0.2 V or more had the right sign. The check of ωB97M-V, whose marks were 0.3 V, 50% and 85%, was missed. For the 11 with this case's charges, the mean error was +0.71, with a standard deviation of 0.29. For the 5 with this ion, the mean error was +0.36, with a standard deviation of 0.45. For the 5 with this ligand, the mean error was +0.44, with a standard deviation of 0.12.", "standard potential against the hydrogen electrode, in V": {"ωB97M-V": 1.66, "PBE0-D3(BJ)": 1.35, "r²SCAN-D4": 0.92, "LC-ωPBE-D3(BJ)": 1.6}, "agreement": "The 4 methods agree in sign, and span 0.74, or 45% of ωB97M-V's value. They share the structures and the model of the water, whose errors aren't in that spread.", "in_another_continuum": {"ωB97M-V in C-PCM": 2.12}}], "free_energy's_parts_kJ_per_mol, with H₂ as the reductant": {"ωB97M-V energy in a vacuum": -70.0, "ωB97M-V SMD solvation": 1051.7, "the protons' cited hydration": -1112.5, "B3LYP-D4 nuclear motion, with spin and symmetry": -29.6, "total with no outer waters": -160.4, "ωB97M-V change to the model with outer waters": 70.4, "total with 12 outer waters": -90.1}, "species": [{"species": "[Fe(NH₃)₂(H₂O)₄]³⁺", "spin": "sextet", "spins_tried": ["sextet"], "ωB97M-V_⟨S²⟩": 8.754, "coordination_number": 6, "shape": "octahedral", "opposite_each_other": ["H₂O and H₂O", "H₂O and NH₃", "H₂O and NH₃"], "bonds_to_the_centre": [{"donor": "NH₃", "B3LYP-D4_lengths_Å": [2.096, 2.099], "ωB97M-V_bond_orders": [0.32, 0.32]}, {"donor": "H₂O", "B3LYP-D4_lengths_Å": [2.057, 2.06, 2.075, 2.077], "ωB97M-V_bond_orders": [0.25, 0.25, 0.23, 0.22]}], "ωB97M-V_charges_e": {"Fe": 1.98, "NH₃, on average": 0.22, "H₂O, on average": 0.15}, "ωB97M-V_spin_on_the_centre": 4.39, "most_positive_proton": {"on": "O", "ωB97M-V_charge_e": 0.456, "B3LYP-D4_bond_length_Å": 0.974}, "ωB97M-V_levels_eV": {"highest filled": -11.776, "lowest empty": -2.397}, "ωB97M-V_dipole_D": 2.96, "ωB97M-V_SMD_solvation_energy_kJ_per_mol": -1901.0, "B3LYP-D4_zero_point_energy_kJ_per_mol": 461.5, "symmetry_number": 2, "searched": {"relaxations by the learned potential": 528, "constitutions ranked by DFT": 20, "forms that DFT began to relax": 22}, "B3LYP-D4_harmonic_wavenumbers_cm⁻¹": "65i 62 83 100 111 116 144 144 148 157 163 178 188 203 223 289 296 334 354 363 400 428 433 435 450 620 624 633 646 650 677 688 701 1226 1236 1559 1561 1563 1563 1566 1590 1593 1594 3424 3428 3536 3537 3538 3540 3704 3708 3713 3718 3780 3783 3790 3798", "B3LYP-D4_atoms_Å": "Fe 0.000 0.000 0.000; N -0.781 -1.760 0.828; H -0.638 -1.791 1.843; H -0.347 -2.602 0.433; H -1.790 -1.826 0.657; N 1.966 -0.578 0.454; H 2.581 0.233 0.583; H 2.006 -1.128 1.319; H 2.368 -1.153 -0.295; O -0.017 -0.903 -1.848; O 0.804 1.696 -0.889; O -1.884 0.765 -0.413; O -0.139 0.973 1.810; H 0.087 -0.327 -2.627; H -0.686 -1.573 -2.080; H 0.202 2.250 -1.416; H 1.656 1.677 -1.359; H -2.185 0.800 -1.338; H -2.161 1.596 0.012; H 0.110 1.915 1.818; H -0.963 0.896 2.325", "its_clusters_with_outer_waters": [{"hydrogen_bonds_given_to_the_outer_waters": 8, "hydrogen_bonds_taken_from_them": 1, "ωB97M-V_charge_on_them_e": 0.72, "B3LYP-D4_bonds_to_the_centre_Å": {"NH₃": [2.132, 2.136], "H₂O": [2.016, 2.039, 2.042, 2.083]}, "ωB97M-V_chemical_potential_less_that_with_no_outer_waters_kJ_per_mol": -70.7}], "the_first_cluster's_B3LYP-D4_atoms_Å": "Fe 0.000 0.000 0.000; N -0.927 -1.872 0.447; H -0.271 -2.518 0.895; H -1.284 -2.334 -0.394; H -1.717 -1.756 1.088; N 1.827 -0.955 -0.544; H 2.513 -0.902 0.214; H 1.700 -1.945 -0.773; H 2.244 -0.509 -1.366; O -0.649 -0.262 -1.915; O 1.006 1.750 -0.314; O -1.703 1.148 0.350; O 0.467 0.053 1.961; H -0.443 0.481 -2.555; H -1.615 -0.498 -2.035; H 0.491 2.600 -0.200; H 1.577 1.901 -1.115; H -1.909 1.726 -0.454; H -1.605 1.775 1.121; H 0.832 0.899 2.336; H -0.160 -0.341 2.653; O 1.288 2.371 3.045; H 1.940 2.894 2.551; H 1.625 2.325 3.954; O -0.352 4.062 -0.105; H -1.095 3.840 -0.703; H -0.718 3.933 0.797; O -3.237 -0.849 -2.131; H -3.588 -0.849 -1.206; H -3.475 -1.706 -2.515; O 1.814 5.085 -1.546; H 2.497 5.471 -0.978; H 1.080 4.841 -0.939; O -1.284 2.979 2.266; H -0.425 2.816 2.719; H -1.917 3.243 2.949; O -2.150 2.694 -1.749; H -3.012 2.411 -2.145; H -1.472 2.460 -2.421; O -3.520 -1.795 2.807; H -3.591 -2.745 2.625; H -3.764 -1.346 1.962; O -0.142 1.816 -3.476; H 0.777 2.127 -3.283; H -0.222 1.748 -4.439; O -3.965 -0.420 0.468; H -3.213 0.216 0.517; H -4.769 0.122 0.498; O -4.417 1.584 -2.792; H -4.072 0.666 -2.707; H -4.540 1.724 -3.743; O 2.263 2.597 -2.500; H 3.160 2.409 -2.814; H 2.241 3.552 -2.222; O -1.099 -1.006 3.747; H -1.286 -0.394 4.475; H -1.988 -1.288 3.404"}, {"species": "[Fe(NH₃)₂(H₂O)₄]²⁺", "spin": "quintet", "spins_tried": ["quintet"], "ωB97M-V_⟨S²⟩": 6.006, "coordination_number": 6, "shape": "octahedral", "opposite_each_other": ["H₂O and H₂O", "H₂O and H₂O", "NH₃ and NH₃"], "bonds_to_the_centre": [{"donor": "NH₃", "B3LYP-D4_lengths_Å": [2.158, 2.16], "ωB97M-V_bond_orders": [0.22, 0.22]}, {"donor": "H₂O", "B3LYP-D4_lengths_Å": [2.204, 2.205, 2.205, 2.208], "ωB97M-V_bond_orders": [0.14, 0.14, 0.14, 0.14]}], "ωB97M-V_charges_e": {"Fe": 1.42, "NH₃, on average": 0.13, "H₂O, on average": 0.08}, "ωB97M-V_spin_on_the_centre": 3.79, "most_positive_proton": {"on": "O", "ωB97M-V_charge_e": 0.432, "B3LYP-D4_bond_length_Å": 0.971}, "ωB97M-V_levels_eV": {"highest filled": -8.738, "lowest empty": 0.398}, "ωB97M-V_dipole_D": 3.23, "ωB97M-V_SMD_solvation_energy_kJ_per_mol": -849.3, "B3LYP-D4_zero_point_energy_kJ_per_mol": 451.1, "symmetry_number": 8, "searched": {"relaxations by the learned potential": 352, "constitutions ranked by DFT": 16, "forms that DFT began to relax": 10}, "other_forms": [{"form": "[Fe(NH₃)₂(H₂O)₃]²⁺", "spin": "quintet", "shape": "trigonal bipyramidal", "donors": {"NH₃": 2, "H₂O": 3}, "free_energy_above_it_with_no_outer_waters_kJ_per_mol": {"ωB97M-V": 8.9, "PBE0-D3(BJ)": 4.2, "r²SCAN-D4": 8.7, "LC-ωPBE-D3(BJ)": 2.1}}], "B3LYP-D4_harmonic_wavenumbers_cm⁻¹": "54 67 75 80 86 92 102 104 125 129 134 137 138 141 156 230 237 273 274 329 332 337 344 350 378 472 496 501 508 529 536 547 554 1191 1194 1580 1581 1581 1583 1584 1585 1585 1588 3451 3452 3562 3563 3564 3565 3757 3757 3757 3760 3831 3831 3834 3834", "B3LYP-D4_atoms_Å": "Fe 0.000 0.000 0.000; N 1.235 -0.029 -1.770; H 1.695 0.869 -1.943; H 0.705 -0.253 -2.616; H 1.979 -0.728 -1.697; N -1.226 0.020 1.778; H -0.689 0.216 2.627; H -1.706 -0.871 1.935; H -1.954 0.737 1.721; O 1.135 -1.704 0.825; O -1.136 1.700 -0.823; O -1.413 -1.372 -0.990; O 1.421 1.413 0.919; H 1.576 -1.563 1.679; H 0.652 -2.540 0.926; H -0.655 2.535 -0.941; H -1.604 1.556 -1.661; H -1.289 -2.322 -0.830; H -2.357 -1.210 -0.839; H 2.125 1.031 1.468; H 1.049 2.136 1.449", "its_clusters_with_outer_waters": [{"hydrogen_bonds_given_to_the_outer_waters": 8, "hydrogen_bonds_taken_from_them": 3, "ωB97M-V_charge_on_them_e": 0.38, "B3LYP-D4_bonds_to_the_centre_Å": {"NH₃": [2.17, 2.174], "H₂O": [2.188, 2.218, 2.221, 2.221]}, "ωB97M-V_chemical_potential_less_that_with_no_outer_waters_kJ_per_mol": -7.4}], "the_first_cluster's_B3LYP-D4_atoms_Å": "Fe 0.000 0.000 0.000; N 1.565 -0.053 -1.509; H 2.475 -0.098 -1.044; H 1.582 0.764 -2.123; H 1.495 -0.873 -2.115; N -1.451 0.039 1.612; H -1.022 0.326 2.494; H -1.874 -0.878 1.772; H -2.221 0.687 1.436; O 0.869 -1.837 0.812; O -0.855 1.788 -0.995; O -1.361 -1.310 -1.168; O 1.288 1.312 1.246; H 1.431 -1.812 1.620; H 0.201 -2.547 0.913; H -0.408 2.594 -0.648; H -0.752 1.791 -1.986; H -1.323 -2.203 -0.754; H -2.307 -1.023 -1.049; H 2.243 1.109 1.094; H 1.126 2.260 1.034; O 2.612 -1.435 2.875; H 2.174 -0.744 3.433; H 2.980 -2.094 3.483; O 3.739 0.190 0.923; H 4.554 0.625 1.213; H 3.522 -0.456 1.634; O -2.080 3.594 1.996; H -1.977 3.034 2.780; H -2.612 3.055 1.365; O -5.800 -0.983 -2.529; H -6.706 -0.793 -2.238; H -5.683 -0.439 -3.325; O -3.753 -2.555 1.293; H -3.851 -2.188 2.184; H -3.861 -1.787 0.679; O -3.354 2.101 -0.018; H -2.487 2.040 -0.498; H -3.903 2.710 -0.536; O -0.533 1.629 -3.652; H -1.250 2.016 -4.176; H -0.596 0.650 -3.801; O -1.317 -3.492 0.528; H -2.203 -3.235 0.894; H -1.371 -4.436 0.319; O 0.243 3.733 0.583; H 0.576 4.634 0.459; H -0.566 3.798 1.154; O 1.340 0.720 3.945; H 1.191 1.018 3.016; H 0.457 0.564 4.312; O -0.613 -1.091 -3.788; H -0.925 -1.259 -2.865; H -1.286 -1.483 -4.364; O -3.885 -0.567 -0.599; H -4.585 -0.665 -1.287; H -3.832 0.391 -0.378"}], "run_times": ["a search by a learned potential (OrbMol-v2, with a cheap continuum), with single points by B3LYP-D4 in C-PCM water in PySCF, 3 runs (3 to 24 atoms): 18 to 335 s each on 8 vCPUs (AMD EPYC).", "relaxation of the likeliest forms by B3LYP-D4 in C-PCM water, in PySCF, 5 runs (15 to 24 atoms): 126 to 934 s each on 8 vCPUs (AMD EPYC, Intel Xeon).", "a search by a learned potential (OrbMol-v2, with a cheap continuum), with single points and forces by B3LYP-D4 in C-PCM water in PySCF, 2 runs (24 atoms): 321 to 349 s each on 8 vCPUs (AMD EPYC, Intel Xeon).", "a search by a learned potential (OrbMol-v2, with a cheap continuum and a closed-shell stand-in for the centre), with single points and forces by B3LYP-D4 in C-PCM water in PySCF (21 atoms): 305 s on 8 vCPUs (AMD EPYC).", "relaxation of the likeliest forms by B3LYP-D4 in C-PCM water, in PySCF (3 atoms): 17 s on 4 vCPUs (AMD EPYC).", "vibrations by B3LYP-D4 in C-PCM water, in PySCF, 2 runs (2 to 3 atoms): 5 to 7 s each on 4 vCPUs (AMD EPYC).", "def2-TZVPD single points in PySCF, in four functionals in SMD water, and in ωB97M-V also in C-PCM and a vacuum, 11 runs (2 to 24 atoms): 5 to 842 s each on 4 vCPUs (AMD EPYC).", "vibrations by B3LYP-D4 in C-PCM water, in PySCF, 3 runs (18 to 21 atoms): 234 to 515 s each on 16 vCPUs (AMD EPYC, Intel Xeon).", "a search of outer waters by a learned potential (OrbMol-v2, with a cheap continuum), 2 runs (57 atoms): 1,087 to 1,246 s each on 32 vCPUs (AMD EPYC).", "relaxation with outer waters by B3LYP-D4 in C-PCM water, in PySCF, 2 runs (57 atoms): 1,143 to 1,463 s each on 16 vCPUs (AMD EPYC, Intel Xeon).", "vibrations with outer waters by B3LYP-D4 in C-PCM water, in PySCF, 6 runs (57 atoms): 1,893 to 2,431 s each on 32 vCPUs (AMD EPYC, Intel Xeon).", "def2-TZVPD single points in PySCF, in three functionals in SMD water, 2 runs (57 atoms): 1,586 to 1,746 s each on 16 vCPUs (AMD EPYC, Intel Xeon).", "relaxation by B3LYP-D4 in C-PCM water, in PySCF (2 atoms): 17 s on 4 vCPUs (AMD EPYC)."]}